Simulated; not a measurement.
{"formula": "LaGeBO5", "space_group": "P3_1", "property": "spin–orbit splittings at the band edges", "method": {"name": "r²SCAN with spin–orbit coupling", "program": "dft", "known_error": "In our tests on 11 semiconductors with no atom heavier than tellurium, r²SCAN's split-off energies were typically 5% under the measured ones (in Carrier and Wei, arXiv:cond-mat/0403409), while its gaps are usually too narrow, and its spin splittings have had only one test against measurement (Sakano et al., arXiv:1205.3005)."}, "notes": ["The bands, and so the gap, were made self-consistent with spin–orbit coupling, with no atom moved.", "Coordinates of k are in the reciprocal axes of the conventional cell.", "The remaining notes are on the crystal's structure and ground state.", "The gap in r²SCAN is typically 20 to 30% too narrow, by our tests."], "values": {"r²SCAN_gap_without_the_coupling_eV": 4.86, "r²SCAN_gap_with_the_coupling_eV": 4.86, "valence_top_at": "near k = (0.33, 0.33, 0.01)", "conduction_bottom_at": "Γ", "valence_spin_splitting_meV": 2, "conduction_spin_splitting_meV": 0, "conduction_spin_splitting_coefficient_α_eV_Å": "under 0.05"}, "structure": {"cell": {"a": 7.016, "c": 6.867}, "sites": [["La", "3a", 0.0017, 0.4119, 0], ["Ge", "3a", 0.4207, 0.0059, 0.167], ["B", "3a", 0.0143, 0.8991, 0.9736], ["O", "3a", 0.0137, 0.057, 0.1101], ["O", "3a", 0.1395, 0.6126, 0.6729], ["O", "3a", 0.1549, 0.3479, 0.3452], ["O", "3a", 0.3268, 0.142, 0.3256], ["O", "3a", 0.5478, 0.3897, 0.6564]], "relaxed_in": "r²SCAN", "starting_structure": "a measured one from the Crystallography Open Database"}, "ground_state": {"method": "r²SCAN", "program": "dft", "energy_above_hull_meV_per_atom": 0, "magnetic_order": "none"}, "notes_on_the_results": {"notes": ["Without the coupling, neither edge is a threefold level that lies clear of the other bands, so no split-off energy is given.", "Spins at the valence edge: the band's two branches lie 2.3 meV apart. The edge is a valley away from the k-points at which time reversal makes them meet, so it has no Rashba coefficient.", "Spins at the conduction edge: the band's two branches lie within 1 meV of each other. Near Γ they have no splitting that is linear in k, or one with a coefficient under 0.05 eV Å."]}, "run_times": {"this_property": ["r²SCAN+SOC single point with band energies (24 atoms, 4×4×4 k-mesh, with a search for the band edges): 3.7 min on 16 vCPUs (AMD EPYC)."]}}